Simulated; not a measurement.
{"formula": "ZnIn2TeSe3", "space_group": "P1", "property": "point defect", "of": {"defect": "Ho on In's site", "site": ["In", "1a", 0.2588, 0.7745, 0.5139]}, "method": {"name": "HSE06 supercell at one k-point, with the atoms held where r²SCAN+rVV10 left them after a search in PBEsol, and corrected for its size, with the 4f electrons of Ho held in the core, as many as Ho³⁺ has", "program": "VASP 6.6.1, with our DFT code for the band gap and the permittivities, and pydefect 0.10.1 for the correction", "known_error": "This sort of defect wasn't checked systematically, but donors' levels deeper than 0.1 eV were 0.3 eV from measured ones on average, and anion vacancies' 0.5 eV; any level at which the 4f shell of Ho gains or loses an electron is missing, and so is any charge that needs one; it binds localised holes less deeply than our study in r²SCAN, by up to 2 eV in the widest gaps."}, "notes": ["Charges from +4 to −2 were calculated, in a supercell of 49 atoms whose images lie 11.0 Å apart. There, at one mean-value k-point, away from Γ, VASP relaxed 25 defect structures with PBEsol, and then, with r²SCAN+rVV10, the best at each charge that the defect held. A relaxation stops, often at its first step in the second functional, once it is predicted to gain under 4 meV more in the first or 8 meV in the second, and that gain is counted. One that runs out of steps may have up to 50 meV left. The size correction (after Kumagai and Oba) uses a static permittivity of 10.3 to 11.1 by axis. Of two sites it is on the one that is lowest at a charge of 0, by 0.01 eV in PBEsol. Its other charges were started only there, and on another site its levels may differ.", "The 4f electrons of Ho are held in the core, so any band edge, level or trapping that they would bring is left out.", "The remaining notes are on the crystal's structure and ground state.", "The gap in r²SCAN+rVV10 is typically 20 to 30% too narrow, by our tests."], "caution": "Some of these results are doubtful; see the notes after them.", "structure": {"cell": {"a": 5.817, "b": 5.836, "c": 7.105, "alpha": 113.3, "beta": 113.18, "gamma": 90.82}, "sites": [["Zn", "1a", 0, 0, 0], ["In", "1a", 0.2588, 0.7745, 0.5139], ["In", "1a", 0.4881, 0.5154, 0.0026], ["Te", "1a", 0.8619, 0.3536, 0.2822], ["Se", "1a", 0.0892, 0.1414, 0.7466], ["Se", "1a", 0.385, 0.9214, 0.26], ["Se", "1a", 0.6464, 0.6243, 0.7455]], "relaxed_in": "r²SCAN+rVV10", "starting_structure": "a calculated one from the Open Quantum Materials Database"}, "values": {"host_band_gap_eV": 1.66, "stable_charges": [1, 0], "transition_levels": [{"charges": "+1/0", "above_valence_band_eV": 0.02, "below_conduction_band_eV": 1.63}]}, "ground_state": {"method": "r²SCAN+rVV10", "program": "our DFT code", "energy_above_hull_meV_per_atom": 9, "magnetic_order": "none"}, "notes_on_the_results": {"notes": ["VASP then ran HSE06 on two of the defect's structures and on the perfect cell, with the atoms held. Those are the states that were stable in r²SCAN or might become so, and the hybrid hasn't tested any other charge. The valence-band top is the perfect cell's highest level, moved by r²SCAN's step from its k-point to the true top, and the gap of 1.7 eV is HSE06's by our DFT code. These values leave out spin–orbit coupling, which narrows the ground state's gap by 0.10 eV.", "As the Fermi level rises through the gap, the defect's charge goes from +1 to 0. (+1/0) lies 0.02 eV above the valence-band top and 1.63 eV below the conduction-band bottom. No negative state was found to be stable in the gap.", "Counting from the valence-band top, the study from r²SCAN+rVV10's energies, in the same gap, has (+1/0) at 0.20 eV. That study's energy at a charge of +1 isn't plain r²SCAN's, whose self-interaction tends to spread a carrier. The trapped hole's energy is taken from its orbital, as calculated in the same structure without that carrier.", "At a charge of 0, it has 3 Se at 2.70 to 2.73 Å and 1 Te at 2.93 Å, where In had 3 Se at 2.61 Å and 1 Te at 2.78 Å. At a charge of +1, with one unpaired electron and 67% of the atoms' spin on one Te, it has 5 Se at 2.71 to 3.10 Å, 1 Zn at 3.18 Å, 1 In at 3.30 Å and 1 Te at 3.49 Å, where In had 3 Se at 2.61 Å and 1 Te at 2.78 Å (of which 1 Te is now 4.21 Å away), and lies 2.0 Å off the site.", "At a charge of +1 it has moved so far that it is really an interstitial beside a vacancy. An electron that might trap itself beside it wasn't sought. Only the nearest neighbours are listed, so longer bonds may be left out.", "The level (+1/0) lies so near the valence-band top that the charge +1 may not be stable."]}, "run_times": {"this_property": ["Our DFT code, r²SCAN single point (7 atoms, 4×4×4 k-mesh): 17 s on 4 vCPUs (AMD EPYC).", "Our DFT code, r²SCAN single point (7 atoms, 240 k-points): 18 s on 16 vCPUs (AMD EPYC).", "Our DFT code, r²SCAN single point with band energies (7 atoms, 4×4×4 k-mesh, bands at 196 k-points): 18 s on 16 vCPUs (AMD EPYC).", "Our DFT code, r²SCAN single point with band energies (7 atoms, 4×4×4 k-mesh, bands at 7 k-points): 17 s on 4 vCPUs (AMD EPYC).", "Our DFT code, HSE06 single point with band energies (7 atoms, 100 k-points, bands at 2 k-points): 4.0 min on 16 vCPUs (AMD EPYC).", "Our DFT code, r²SCAN single point with band energies (7 atoms, 100 k-points, bands at 4 k-points): 18 s on 4 vCPUs (AMD EPYC).", "Our DFT code, r²SCAN DFPT Γ-point phonons, permittivity and Born charges with their ground state (7 atoms, 150 k-points, 648-point k-mesh for the density and further k-points of its own for the field's response): 4.7 min on 16 vCPUs (AMD EPYC).", "pydefect, finite-size charge corrections, 26 runs: 2 to 4 s each on 4 vCPUs, summing to 58 s.", "Its runs, timed or not, include those on the perfect crystal, and the semilocal search for the defect's structures."]}}